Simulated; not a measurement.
{"formula": "KYbSiS4", "space_group": "P2_1", "property": "lattice thermal conductivity", "of": {"temperature_K": 600}, "method": {"name": "the phonons' Boltzmann equation with three-phonon, four-phonon and isotope scattering but none by spins, and wave-like tunnelling between branches, on forces from r²SCAN", "program": "The DFT code, phono3py 4.13 and FourPhonon 1.3, with our own scripts for the force constants", "known_error": "In our test of r²SCAN near 300 K on 7 crystals with such strongly damped phonons, it was typically a factor of 1.4 from the measured value, and mostly too low. None of those was a metal or a magnet, or held hydrogen."}, "notes": ["The conductivity is a mean over directions, for the perfect lattice as it is at 0 K, whether or not that survives to this temperature.", "The force constants were fitted to the forces in 70 randomly displaced supercells, without the long-range forces of Born charges, for which the crystal's gap in r²SCAN is too narrow.", "The strongest bonds set the cubic forces' share, which says little of a loosely held atom.", "The carriers' medians are weighted by the heat that each mode carries, and that of the free path needn't be the product of the other two. These medians follow whichever modes still carry the heat, so more scattering can raise them.", "The carriers' speed along a direction is only its part that way, and the figures that name no direction are of the mean.", "Branches are counted from the lowest at each wavevector.", "The phonons' mesh has 567 wavevectors, and a listed mode's share of the heat is that of all its equivalent wavevectors together. The modes nearest Γ also stand for the longer waves that the mesh misses, so their shares, and those of the lowest frequencies, depend on the mesh. The four-phonon rates are sampled at random, so the lifetime and share of a mode that is scattered mostly that way can be far off.", "Tunnelling between branches is in the conductivity, and is left out of the shares of the heat and of the medians.", "The heat capacity and the diffusivity too are the vibrations' alone.", "Wavevectors q are in the reciprocal axes of the conventional cell.", "The values leave out spin–orbit coupling.", "The remaining notes are on the crystal's structure and ground state.", "r²SCAN binds trivalent Yb too weakly, by about 0.6 eV for each Yb atom beyond its usual error, and divalent YbCl₂ by 0.4, in our tests against measurement. It also puts Yb's filled 4f levels too high, which narrows the gap of a compound of divalent Yb or closes it.", "Beside the open 4f shell of trivalent Ce, Eu or Yb, the gap in r²SCAN usually opens at the 4f levels, and was 4 to 8 times too narrow in our tests on five oxides.", "r²SCAN can choose the wrong magnetic order, or give one to a crystal that really has none."], "caution": "Some of these results are doubtful; see the notes after them.", "values": {"conductivity_W_per_m_K": 0.57, "conductivity_by_axis_W_per_m_K": {"a": 0.78, "b": 0.63, "c": 0.36}, "principal_conductivities_W_per_m_K": [0.31, 0.63, 0.78], "isotopically_pure_conductivity_W_per_m_K": 0.58, "conductivity_in_100_nm_grains_W_per_m_K": 0.5, "conductivity_by_axis_within_one_100_nm_grain_W_per_m_K": {"a": 0.68, "b": 0.56, "c": 0.31}, "frequency_below_which_heat_is_carried_in_100_nm_grains_cm-1": {"50%": 33, "90%": 69}, "percent_of_heat_by_the_lowest_three_branches_in_100_nm_grains": 87, "lattice_thermal_diffusivity_mm2_per_s": 0.35, "isochoric_heat_capacity_MJ_per_m3_K": 1.63, "heat_carriers": {"median_free_path_nm": 12, "median_speed_km_per_s": 2.1, "median_lifetime_ps": 4.6, "percent_of_heat_capacity_that_carries_half_the_heat": 0.46}, "heat_carriers_along_the_best_direction": {"median_speed_km_per_s": 1.8, "median_lifetime_ps": 3.8, "percent_of_heat_capacity_that_carries_half_the_heat": 0.29}, "heat_carriers_along_the_worst_direction": {"median_speed_km_per_s": 1.4, "median_lifetime_ps": 8.5, "percent_of_heat_capacity_that_carries_half_the_heat": 0.13}, "frequency_below_which_heat_is_carried_cm-1": {"50%": 31, "90%": 62}, "percent_of_heat_by_frequency_cm-1": {"0 to 20": 19, "20 to 40": 46, "40 to 60": 24, "60 to 80": 4, "80 to 100": 1, "100 to 120": 1, "120 to 140": 1, "over 140": 5}, "percent_of_heat_by_branch": {"1": 25, "2": 31, "3": 34, "4": 2, "5": 0, "6": 0, "7 to 42": 8}, "modes_that_carry_the_most_heat": [{"branch": 3, "at": "q = (1/9, 0, 0)", "equivalent_wavevectors": 2, "frequency_cm-1": 25, "speed_km_per_s": 4.3, "lifetime_ps": 16, "percent_of_heat": 5.5}, {"branch": 3, "at": "q = (1/9, 1/9, 0)", "equivalent_wavevectors": 4, "frequency_cm-1": 32, "speed_km_per_s": 3.8, "lifetime_ps": 7.3, "percent_of_heat": 3.2}, {"branch": 3, "at": "q = (0, 1/9, 0)", "equivalent_wavevectors": 2, "frequency_cm-1": 23, "speed_km_per_s": 3.9, "lifetime_ps": 12, "percent_of_heat": 3.2}, {"branch": 2, "at": "q = (1/9, 1/9, 0)", "equivalent_wavevectors": 4, "frequency_cm-1": 22, "speed_km_per_s": 2.5, "lifetime_ps": 14, "percent_of_heat": 2.9}, {"branch": 3, "at": "q = (0, 1/9, 1/7)", "equivalent_wavevectors": 4, "frequency_cm-1": 26, "speed_km_per_s": 3.3, "lifetime_ps": 6.4, "percent_of_heat": 2.1}, {"branch": 2, "at": "q = (0, 1/9, 0)", "equivalent_wavevectors": 2, "frequency_cm-1": 13, "speed_km_per_s": 2.2, "lifetime_ps": 24, "percent_of_heat": 2.0}, {"branch": 2, "at": "q = (1/9, 1/9, −1/7)", "equivalent_wavevectors": 4, "frequency_cm-1": 23, "speed_km_per_s": 2.6, "lifetime_ps": 8.9, "percent_of_heat": 1.8}, {"branch": 3, "at": "q = (0, 0, 1/7)", "equivalent_wavevectors": 2, "frequency_cm-1": 19, "speed_km_per_s": 3.0, "lifetime_ps": 10, "percent_of_heat": 1.7}], "heat_capacity_weighted_anharmonic_linewidth_percent_of_frequency": 7.4, "cubic_forces_at_classical_thermal_displacements_percent_of_harmonic": 27, "four_phonon_percent_of_heat_carrying_phonons_scattering": 16, "tunnelling_percent_of_conductivity": 25}, "structure": {"cell": {"a": 6.398, "b": 6.619, "c": 8.54, "beta": 107.35}, "sites": [["K", "2a", 0.2347, 0, 0.4359], ["Yb", "2a", 0.2658, 0.97, 0.947], ["Si", "2a", 0.2797, 0.5182, 0.1737], ["S", "2a", 0.0735, 0.5758, 0.9329], ["S", "2a", 0.0827, 0.5195, 0.3313], ["S", "2a", 0.4779, 0.2479, 0.7804], ["S", "2a", 0.4717, 0.2515, 0.1973]], "relaxed_in": "r²SCAN", "starting_structure": "a measured one from the Crystallography Open Database"}, "ground_state": {"method": "r²SCAN", "program": "dft", "energy_above_hull_meV_per_atom": 0, "magnetic_order": "antiferromagnetic"}, "notes_on_the_results": {"notes": ["The direction of the lowest principal value lies 2° from the normal to a and b.", "The forces are those of the antiferromagnetic state that was calculated, at 0 K. Its spins then have less symmetry than the crystal, so the fit averages the force constants over their domains, and misses the harmonic forces by 1.1%. Heat that the spins carry is left out, and so is their scattering of phonons. That scattering would lower the lattice's part, above all where the spins are disordered. In our test at 300 K, MnF₂, MnO and MnTe, and NiO and Fe₂O₃ with a U, came out at 0.7 to 1.4 times their measured conductivities, but Cr₂O₃ at 3.4 times.", "The conductivity would be 15% higher without four-phonon scattering, and unchanged in the relaxation-time approximation.", "Our own correction for the longest sound waves, which phono3py's mesh samples poorly, gives 13% of the conductivity.", "The grains' walls are taken to scatter every phonon. The conductivity in grains includes 0.14 W/(m K) of tunnelling, which was calculated again with the walls' scattering added to the modes' widths. The values by axis within one grain include tunnelling.", "Tunnelling isn't calculated again for the mean values without four-phonon scattering and with one isotope of each element, but is held at 0.14 W/(m K).", "By the fitted force constants, the lowest optical mode at Γ is 70 cm⁻¹, with 85% of its kinetic energy on K and 13% on Yb; and the lowest mode of the waves that double the cell, at q = (0, 0, 1/2), is 23 cm⁻¹, moving the atoms mostly along b, with 55% of its kinetic energy on Yb and 35% on S. Under 40 cm⁻¹ the fit can be off by tens of cm⁻¹, and can hide a weak instability. A mode can be low because its atoms are heavy, so these shares needn't show which atom is held most loosely.", "At 600 K its phonons are strongly damped. Heat then also shifts their frequencies, which is left out, and can change the value by a third or more.", "A separate calculation of its harmonic spectrum, by frozen waves, found no imaginary mode at its own wavevectors.", "The remaining notes are on the crystal's structure and ground state.", "Learned potentials relaxed some other structures of this formula and put them higher, and DFT didn't calculate them, so one may still be lower."]}, "run_times": {"this_property": ["Drawing of randomly displaced supercells: 3 s on 4 vCPUs (AMD EPYC).", "r²SCAN single point, 74 runs (spin-polarised): from 64 s (84 atoms, 8 k-points) to 8.8 min (140 atoms, 18 k-points) on 16 vCPUs (AMD EPYC), summing to 4.4 h.", "phono3py and FourPhonon, phonon Boltzmann transport with three-phonon scattering and randomly sampled four-phonon processes, after a fit of force constants to given forces (14 atoms, 567 three-phonon q-points): 9.0 min on 16 vCPUs (AMD EPYC).", "Together these used 73 vCPU-hours."]}}